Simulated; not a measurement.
{"material": "Si₀.₂₈₁₂₅Ge₀.₆₅₆₂₅Sn₀.₀₆₂₅/Ge₀.₉₀₆₂₅Sn₀.₀₉₃₇₅ on Ge(001)", "family": "junctions of silicon, germanium and tin", "design": {"substrate": "Ge", "face": "001", "first": "Si0.28125Ge0.65625Sn0.0625", "second": "Ge0.90625Sn0.09375"}, "junction": "Si₀.₂₈₁₂₅Ge₀.₆₅₆₂₅Sn₀.₀₆₂₅/Ge₀.₉₀₆₂₅Sn₀.₀₉₃₇₅ on Ge(001)", "substrate": "Ge", "face": "001", "method": "VASP. Each layer is strained to the substrate's lattice and relaxed in r²SCAN+rVV10. Its band edges are HSE06's, plus the shift that spin–orbit coupling gives the valence edge in r²SCAN. A superlattice of the two, relaxed in r²SCAN, lines them up. An alloy's conduction edge is the centre of its lowest unfolded valley. Its valence edge comes from the centre of its cell's three top levels, split again by the standard three-band formula, with its parents' calculated splitting under this strain and the cell's own strength of spin–orbit coupling.", "check_against_measurements": {"summary": "Against 19 measured junctions on (001), the barrier for holes missed by 0.10 eV on average, which passed narrowly. Most were measured by only one laboratory each, 17 have pure silicon as one side, and only three differ in tin, by up to 10%. The four barriers for electrons all join silicon to alloys with at most 35% germanium, so those in germanium-rich or tin alloys are unchecked, as are junctions of germanium with its tin alloys, the (110) face and the gaps.", "properties": {"barrier for holes": {"bar": "met", "least_change_taken_as_resolved": "0.2 eV"}, "barrier for electrons": {"bar": "missed, with only four measured junctions against the six needed, though those were 0.05 eV off on average", "least_change_taken_as_resolved": "0.2 eV"}}}, "limits": "The atoms are at rest and the interfaces abrupt. Each layer is taken as coherent and uniform, whether or not it could be grown so. This method's gaps are mostly too small, by up to about 0.3 eV in cubic III–V compounds, 0.5 in cubic II–VI ones and 0.9 in ZnO, so it can close a narrow gap that is really open. Against the centre of the top levels in cells of 256 atoms, in r²SCAN without spin–orbit coupling, an alloy's valence edge was mostly within 0.04 eV, but up to 0.12 too low in alloys of very unlike anions, whose highest, partly localised level lay up to 0.18 above it. The small cell also mixes the valleys, so the conduction edge can lie 0.3 eV above the cell's lowest level, and is then uncertain by about 0.1.", "definition": "A barrier is the step in energy that a carrier meets in passing from the first layer into the second, as the mean of the superlattice's two interfaces. For electrons it is the second layer's conduction edge less the first's, and for holes the first layer's valence edge less the second's.", "barriers_eV": {"HSE06": {"electrons": -0.038, "holes": -0.308}, "HSE06 with spin–orbit coupling": {"electrons": -0.038, "holes": -0.338}}, "alignment_as_calculated": "of type I, with both carriers in the second layer, though its smaller barrier is near enough to zero for the method's error to change the type", "first_layer": {"material": "Si0.28125Ge0.65625Sn0.0625", "cell": "one special quasirandom structure of 32 atoms", "unstrained_a_by_Vegards_law_A": 5.644, "mean_strain_in_plane_percent": 0.11, "strain_along_growth_axis_percent": -0.21, "mean_tensile_stress_in_plane_GPa": 0.3, "mean_bond_lengths_A": {"Ge–Ge": 2.449, "Ge–Sn": 2.578, "Si–Ge": 2.414, "Si–Si": 2.375, "Si–Sn": 2.54}, "band_gap_eV": {"HSE06": 0.919, "HSE06 with spin–orbit coupling": 0.835}, "HSE06_valleys_above_conduction_edge_eV": {"Δ": [0.08, 0.08, 0.0], "L": [0.13, 0.09, 0.11, 0.12], "X": [0.19, 0.16, 0.1], "Γ": [0.56]}, "splitting_of_top_two_valence_bands_from_its_parents_under_this_strain_eV": 0.009, "small_cells_own_highest_level_above_the_valence_edge_eV": 0.011, "structure_before_relaxing": {"cell_A": [[7.99, 0.0, 0.0], [0.0, 7.99, 0.0], [0.0, 0.0, 11.277]], "symbols": ["Si", "Ge", "Ge", "Ge", "Sn", "Ge", "Ge", "Si", "Si", "Ge", "Si", "Ge", "Si", "Ge", "Si", "Ge", "Ge", "Sn", "Ge", "Ge", "Ge", "Si", "Ge", "Ge", "Ge", "Ge", "Ge", "Ge", "Ge", "Ge", "Si", "Si"], "positions_A": [[0.0, 0.0, 0.705], [1.998, 0.0, 2.114], [1.998, 1.998, 3.524], [0.0, 1.998, 4.934], [0.0, 0.0, 6.343], [1.998, 0.0, 7.753], [1.998, 1.998, 9.162], [0.0, 1.998, 10.572], [0.0, 3.995, 0.705], [1.998, 3.995, 2.114], [1.998, 5.993, 3.524], [0.0, 5.993, 4.934], [0.0, 3.995, 6.343], [1.998, 3.995, 7.753], [1.998, 5.993, 9.162], [0.0, 5.993, 10.572], [3.995, 0.0, 0.705], [5.993, 0.0, 2.114], [5.993, 1.998, 3.524], [3.995, 1.998, 4.934], [3.995, 0.0, 6.343], [5.993, 0.0, 7.753], [5.993, 1.998, 9.162], [3.995, 1.998, 10.572], [3.995, 3.995, 0.705], [5.993, 3.995, 2.114], [5.993, 5.993, 3.524], [3.995, 5.993, 4.934], [3.995, 3.995, 6.343], [5.993, 3.995, 7.753], [5.993, 5.993, 9.162], [3.995, 5.993, 10.572]]}, "structure_after_relaxing": {"cell_A": [[7.99, 0.0, 0.0], [0.0, 7.99, 0.0], [0.0, 0.0, 11.265]], "symbols": ["Si", "Ge", "Ge", "Ge", "Sn", "Ge", "Ge", "Si", "Si", "Ge", "Si", "Ge", "Si", "Ge", "Si", "Ge", "Ge", "Sn", "Ge", "Ge", "Ge", "Si", "Ge", "Ge", "Ge", "Ge", "Ge", "Ge", "Ge", "Ge", "Si", "Si"], "positions_A": [[0.092, 0.015, 0.6], [1.966, -0.031, 2.091], [2.006, 2.015, 3.489], [0.016, 2.123, 4.919], [-0.021, -0.017, 6.367], [2.078, -0.028, 7.86], [1.974, 2.033, 9.179], [0.018, 2.007, 10.581], [0.003, 3.981, 0.67], [1.987, 4.025, 2.069], [1.996, 5.974, 3.485], [0.044, 5.869, 4.879], [0.02, 4.015, 6.363], [1.965, 4.026, 7.762], [2.027, 5.959, 9.18], [0.013, 5.982, 10.532], [3.905, -0.042, 0.601], [6.021, 0.001, 2.081], [5.984, 2.106, 3.565], [3.982, 2.012, 4.963], [4.016, -0.01, 6.379], [5.909, -0.033, 7.855], [6.015, 1.987, 9.182], [3.979, 2.026, 10.555], [3.995, 4.032, 0.672], [6.006, 4.001, 2.054], [5.993, 5.89, 3.561], [3.956, 5.977, 4.924], [3.972, 4.005, 6.374], [6.021, 4.027, 7.755], [5.962, 5.999, 9.18], [3.984, 5.958, 10.506]]}}, "second_layer": {"material": "Ge0.90625Sn0.09375", "cell": "one special quasirandom structure of 32 atoms", "unstrained_a_by_Vegards_law_A": 5.733, "mean_strain_in_plane_percent": -1.45, "strain_along_growth_axis_percent": 1.27, "mean_tensile_stress_in_plane_GPa": -2.1, "mean_bond_lengths_A": {"Ge–Ge": 2.448, "Ge–Sn": 2.568, "Sn–Sn": 2.7}, "band_gap_eV": {"HSE06": 0.573, "HSE06 with spin–orbit coupling": 0.459}, "HSE06_valleys_above_conduction_edge_eV": {"L": [0.03, 0.0, 0.01, 0.01], "Γ": [0.01], "Δ": [0.21, 0.21, 0.43], "X": [0.38, 0.34, 0.55]}, "splitting_of_top_two_valence_bands_from_its_parents_under_this_strain_eV": 0.112, "small_cells_own_highest_level_above_the_valence_edge_eV": 0.022, "structure_before_relaxing": {"cell_A": [[7.99, 0.0, 0.0], [0.0, 7.99, 0.0], [0.0, 0.0, 11.624]], "symbols": ["Ge", "Ge", "Ge", "Ge", "Ge", "Ge", "Ge", "Ge", "Ge", "Ge", "Ge", "Ge", "Ge", "Ge", "Ge", "Ge", "Ge", "Ge", "Ge", "Ge", "Ge", "Ge", "Sn", "Ge", "Ge", "Ge", "Ge", "Ge", "Ge", "Sn", "Ge", "Sn"], "positions_A": [[0.0, 0.0, 0.727], [1.998, 0.0, 2.18], [1.998, 1.998, 3.633], [0.0, 1.998, 5.086], [0.0, 0.0, 6.539], [1.998, 0.0, 7.992], [1.998, 1.998, 9.445], [0.0, 1.998, 10.898], [0.0, 3.995, 0.727], [1.998, 3.995, 2.18], [1.998, 5.993, 3.633], [0.0, 5.993, 5.086], [0.0, 3.995, 6.539], [1.998, 3.995, 7.992], [1.998, 5.993, 9.445], [0.0, 5.993, 10.898], [3.995, 0.0, 0.727], [5.993, 0.0, 2.18], [5.993, 1.998, 3.633], [3.995, 1.998, 5.086], [3.995, 0.0, 6.539], [5.993, 0.0, 7.992], [5.993, 1.998, 9.445], [3.995, 1.998, 10.898], [3.995, 3.995, 0.727], [5.993, 3.995, 2.18], [5.993, 5.993, 3.633], [3.995, 5.993, 5.086], [3.995, 3.995, 6.539], [5.993, 3.995, 7.992], [5.993, 5.993, 9.445], [3.995, 5.993, 10.898]]}, "structure_after_relaxing": {"cell_A": [[7.99, 0.0, 0.0], [0.0, 7.99, 0.0], [0.0, 0.0, 11.611]], "symbols": ["Ge", "Ge", "Ge", "Ge", "Ge", "Ge", "Ge", "Ge", "Ge", "Ge", "Ge", "Ge", "Ge", "Ge", "Ge", "Ge", "Ge", "Ge", "Ge", "Ge", "Ge", "Ge", "Sn", "Ge", "Ge", "Ge", "Ge", "Ge", "Ge", "Sn", "Ge", "Sn"], "positions_A": [[0.034, -0.014, 0.767], [1.982, -0.003, 2.222], [1.981, 1.98, 3.624], [0.018, 1.978, 5.052], [0.019, 0.001, 6.487], [1.981, 0.016, 7.964], [1.992, 1.996, 9.448], [0.098, 1.989, 10.991], [0.018, 4.016, 0.749], [1.982, 3.998, 2.224], [1.996, 6.009, 3.609], [0.031, 6.006, 5.037], [0.1, 3.988, 6.407], [1.977, 3.974, 7.952], [1.918, 5.988, 9.347], [0.026, 6.012, 10.893], [3.966, 0.062, 0.85], [6.01, 0.014, 2.203], [6.01, 1.996, 3.65], [3.977, 1.978, 5.053], [3.978, -0.017, 6.511], [6.011, -0.051, 7.885], [5.983, 1.92, 9.528], [3.885, 1.984, 11.004], [3.98, 3.933, 0.831], [6.01, 3.98, 2.203], [5.993, 5.992, 3.631], [3.962, 6.007, 5.036], [3.887, 4.004, 6.428], [6.003, 4.058, 7.879], [6.089, 6.085, 9.421], [3.986, 6.006, 10.897]]}}, "superlattice_before_relaxing": {"cell_A": [[7.99, 0.0, 0.0], [0.0, 7.99, 0.0], [0.0, 0.0, 34.314]], "symbols": ["Si", "Ge", "Ge", "Ge", "Sn", "Ge", "Ge", "Si", "Si", "Ge", "Si", "Ge", "Si", "Ge", "Si", "Ge", "Ge", "Sn", "Ge", "Ge", "Ge", "Si", "Ge", "Ge", "Ge", "Ge", "Ge", "Ge", "Ge", "Ge", "Si", "Si", "Si", "Ge", "Ge", "Ge", "Si", "Ge", "Si", "Ge", "Ge", "Sn", "Ge", "Ge", "Ge", "Ge", "Ge", "Ge", "Ge", "Ge", "Ge", "Ge", "Ge", "Ge", "Ge", "Ge", "Ge", "Ge", "Ge", "Ge", "Ge", "Ge", "Ge", "Ge", "Ge", "Ge", "Ge", "Ge", "Ge", "Ge", "Sn", "Ge", "Ge", "Ge", "Ge", "Ge", "Ge", "Sn", "Ge", "Sn", "Ge", "Ge", "Ge", "Ge", "Ge", "Ge", "Ge", "Ge", "Ge", "Ge", "Ge", "Ge", "Ge", "Ge", "Ge", "Ge"], "positions_A": [[0.092, 0.015, 0.6], [1.966, 7.959, 2.091], [2.006, 2.015, 3.489], [0.016, 2.123, 4.919], [7.97, 7.974, 6.367], [2.078, 7.962, 7.86], [1.974, 2.033, 9.179], [0.018, 2.007, 10.581], [0.003, 3.981, 0.67], [1.987, 4.025, 2.069], [1.996, 5.974, 3.485], [0.044, 5.869, 4.879], [0.02, 4.015, 6.363], [1.965, 4.026, 7.762], [2.027, 5.959, 9.18], [0.013, 5.982, 10.532], [3.905, 7.948, 0.601], [6.021, 0.001, 2.081], [5.984, 2.106, 3.565], [3.982, 2.012, 4.963], [4.016, 7.98, 6.379], [5.909, 7.958, 7.855], [6.015, 1.987, 9.182], [3.979, 2.026, 10.555], [3.995, 4.032, 0.672], [6.006, 4.001, 2.054], [5.993, 5.89, 3.561], [3.956, 5.977, 4.924], [3.972, 4.005, 6.374], [6.021, 4.027, 7.755], [5.962, 5.999, 9.18], [3.984, 5.958, 10.506], [0.092, 0.015, 11.865], [1.966, 7.959, 13.356], [2.006, 2.015, 14.753], [0.016, 2.123, 16.184], [0.003, 3.981, 11.935], [1.987, 4.025, 13.334], [1.996, 5.974, 14.749], [0.044, 5.869, 16.144], [3.905, 7.948, 11.865], [6.021, 0.001, 13.346], [5.984, 2.106, 14.83], [3.982, 2.012, 16.228], [3.995, 4.032, 11.937], [6.006, 4.001, 13.318], [5.993, 5.89, 14.826], [3.956, 5.977, 16.188], [0.034, 7.976, 17.664], [1.982, 7.987, 19.119], [1.981, 1.98, 20.521], [0.018, 1.978, 21.949], [0.019, 0.001, 23.384], [1.981, 0.016, 24.861], [1.992, 1.996, 26.345], [0.098, 1.989, 27.888], [0.018, 4.016, 17.646], [1.982, 3.998, 19.121], [1.996, 6.009, 20.506], [0.031, 6.006, 21.934], [0.1, 3.988, 23.304], [1.977, 3.974, 24.849], [1.918, 5.988, 26.244], [0.026, 6.012, 27.79], [3.966, 0.062, 17.747], [6.01, 0.014, 19.1], [6.01, 1.996, 20.547], [3.977, 1.978, 21.95], [3.978, 7.974, 23.408], [6.011, 7.939, 24.782], [5.983, 1.92, 26.425], [3.885, 1.984, 27.901], [3.98, 3.933, 17.728], [6.01, 3.98, 19.1], [5.993, 5.992, 20.528], [3.962, 6.007, 21.933], [3.887, 4.004, 23.325], [6.003, 4.058, 24.776], [6.089, 6.085, 26.318], [3.986, 6.006, 27.794], [0.034, 7.976, 29.275], [1.982, 7.987, 30.73], [1.981, 1.98, 32.132], [0.018, 1.978, 33.56], [0.018, 4.016, 29.257], [1.982, 3.998, 30.733], [1.996, 6.009, 32.117], [0.031, 6.006, 33.545], [3.966, 0.062, 29.358], [6.01, 0.014, 30.711], [6.01, 1.996, 32.158], [3.977, 1.978, 33.561], [3.98, 3.933, 29.339], [6.01, 3.98, 30.712], [5.993, 5.992, 32.139], [3.962, 6.007, 33.544]]}, "superlattice_after_relaxing": {"cell_A": [[7.99, 0.0, 0.0], [0.0, 7.99, 0.0], [0.0, 0.0, 34.314]], "symbols": ["Si", "Ge", "Ge", "Ge", "Sn", "Ge", "Ge", "Si", "Si", "Ge", "Si", "Ge", "Si", "Ge", "Si", "Ge", "Ge", "Sn", "Ge", "Ge", "Ge", "Si", "Ge", "Ge", "Ge", "Ge", "Ge", "Ge", "Ge", "Ge", "Si", "Si", "Si", "Ge", "Ge", "Ge", "Si", "Ge", "Si", "Ge", "Ge", "Sn", "Ge", "Ge", "Ge", "Ge", "Ge", "Ge", "Ge", "Ge", "Ge", "Ge", "Ge", "Ge", "Ge", "Ge", "Ge", "Ge", "Ge", "Ge", "Ge", "Ge", "Ge", "Ge", "Ge", "Ge", "Ge", "Ge", "Ge", "Ge", "Sn", "Ge", "Ge", "Ge", "Ge", "Ge", "Ge", "Sn", "Ge", "Sn", "Ge", "Ge", "Ge", "Ge", "Ge", "Ge", "Ge", "Ge", "Ge", "Ge", "Ge", "Ge", "Ge", "Ge", "Ge", "Ge"], "positions_A": [[0.097, -0.009, 0.608], [1.971, 7.96, 2.095], [2.005, 2.015, 3.499], [0.018, 2.125, 4.937], [7.969, 7.968, 6.382], [2.079, 7.961, 7.882], [1.973, 2.036, 9.203], [0.016, 2.007, 10.603], [0.007, 4.004, 0.702], [2.005, 4.024, 2.071], [2.012, 5.974, 3.49], [0.043, 5.867, 4.873], [0.021, 4.021, 6.373], [1.965, 4.027, 7.777], [2.029, 5.955, 9.202], [0.011, 5.982, 10.549], [3.909, 7.993, 0.599], [6.023, 0.008, 2.084], [5.99, 2.108, 3.579], [3.984, 2.01, 4.974], [4.018, 7.981, 6.398], [5.908, 7.956, 7.878], [6.013, 1.991, 9.204], [3.978, 2.036, 10.588], [3.998, 3.994, 0.634], [5.995, 3.994, 2.053], [5.98, 5.889, 3.56], [3.958, 5.979, 4.943], [3.973, 4.002, 6.387], [6.023, 4.028, 7.768], [5.959, 5.994, 9.2], [3.983, 5.948, 10.533], [0.089, 0.013, 11.884], [1.967, 7.954, 13.37], [1.988, 1.998, 14.78], [0.011, 2.018, 16.244], [0.001, 3.982, 11.953], [1.957, 4.027, 13.381], [1.973, 5.988, 14.79], [0.043, 5.971, 16.245], [3.904, 7.944, 11.878], [6.015, -0.006, 13.363], [5.997, 2.091, 14.858], [3.979, 2.023, 16.226], [3.995, 4.036, 11.999], [6.033, 4.006, 13.369], [6.012, 5.903, 14.877], [3.949, 5.967, 16.196], [-0.01, 7.991, 17.636], [2.006, 7.998, 19.015], [2.014, 1.958, 20.482], [0.015, 1.97, 21.882], [0.018, 0.01, 23.354], [1.978, 0.018, 24.841], [1.993, 1.996, 26.329], [0.1, 1.983, 27.87], [0.028, 3.992, 17.691], [2.006, 3.988, 19.117], [1.999, 6.031, 20.454], [0.039, 6.015, 21.903], [0.102, 3.979, 23.259], [1.973, 3.97, 24.824], [1.918, 5.988, 26.224], [0.025, 6.017, 27.769], [4.002, -0.008, 17.604], [5.981, -0.012, 19.068], [5.977, 1.993, 20.495], [3.98, 1.971, 21.94], [3.977, 7.971, 23.394], [6.013, 7.942, 24.759], [5.978, 1.916, 26.412], [3.88, 1.975, 27.899], [3.964, 4.002, 17.665], [5.983, 4.003, 19.075], [5.987, 5.992, 20.521], [3.951, 6.015, 21.91], [3.883, 4.007, 23.301], [6.005, 4.056, 24.751], [6.089, 6.09, 26.297], [3.987, 6.013, 27.785], [0.048, 7.974, 29.269], [1.965, 7.982, 30.781], [1.959, 2.034, 32.126], [0.03, 2.022, 33.624], [0.011, 4.018, 29.225], [1.973, 4.009, 30.69], [1.983, 5.961, 32.145], [0.01, 5.969, 33.591], [3.952, 0.059, 29.382], [6.027, 0.021, 30.701], [6.037, 1.995, 32.164], [3.974, 2.01, 33.511], [3.99, 3.933, 29.326], [6.023, 3.975, 30.704], [6.013, 5.996, 32.119], [3.993, 5.983, 33.521]]}, "run_times": ["r²SCAN+rVV10 relaxation of a strained layer in VASP, 2 runs (32 atoms): 1,909 to 2,381 s each on 16 vCPUs (AMD EPYC).", "r²SCAN and HSE06 levels of a strained layer in VASP, 2 runs (32 atoms): 3,262 to 4,188 s each on 16 vCPUs (AMD EPYC).", "r²SCAN levels of a strained layer, without and with spin–orbit coupling, in VASP, 2 runs (32 atoms): 686 to 790 s each on 16 vCPUs (AMD EPYC, Intel Xeon).", "r²SCAN relaxation of the superlattice in VASP, 2 runs (96 atoms): 3,654 to 5,412 s each on 60 vCPUs (AMD EPYC)."]}